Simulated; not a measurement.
{"formula": "Ta2CuZn", "space_group": "P4mm", "property": "optical response and colour of a metal", "method": {"name": "r²SCAN", "program": "dft", "known_error": "In our tests on 21 metals, its reflectance near 633 nm missed the measured one by 4 percentage points in the median, but by 19 to 28 in copper, TiN and AuAl₂, and in an earlier test by 38 in VN."}, "notes": ["The spectrum is that of independent particles, without local fields or spin–orbit coupling. The free electrons' damping isn't calculated, but taken as 0.1 eV. The transitions between bands are smeared by 0.1 eV, and their lifetimes, which would smooth peaks and dips, are left out.", "A reflectance is a flat surface's at normal incidence, and the colour is that of its mirror reflection in daylight. They and ε are means over polarisations. The film is free-standing and has that mean ε, and the sunlight is AM1.5G. The sphere is far smaller than the wavelength, and a value for a range is a mean over photon energy.", "r²SCAN puts the filled d bands of Cu too high, so any transitions from them begin too low, in a true metal by some tenths of an eV.", "The lowest plasmon is taken as the first energy at which ε₁ rises through zero with an ε₂ under 2, or under 5 if that zero is sharp. The strongest peak of energy loss can lie far higher. Over 8 eV ε₁ often grazes zero, so the plasmon can be many eV wide, and another zero could have counted. Its energy hasn't been tested against measurement."], "structure": {"cell": {"a": 2.798, "c": 7.824}, "sites": [["Ta", "1a", 0, 0, 0], ["Ta", "1b", 0.5, 0.5, 0.2962], ["Cu", "1a", 0, 0, 0.5399], ["Zn", "1b", 0.5, 0.5, 0.7407]], "relaxed_in": "r²SCAN", "starting_structure": "a calculated one from the Alexandria database"}, "values": {"unscreened_plasma_energy_of_free_electrons_eV": 5.82, "least_unscreened_plasma_energy_over_polarisations_eV": 4.85, "polarisation_of_plasmon_and_onset": "across c", "lowest_plasmon_eV": 18.82, "interband_onset_eV": null, "reflectance_percent": {"450 nm": 51, "550 nm": 54, "633 nm": 56, "650 nm": 57}, "permittivity_at_633_nm": {"ε1": -2.2, "ε2": 20}, "interband_ε2": {"0.5 eV": 54, "0.75 eV": 29, "1 eV": 37, "1.25 eV": 34, "1.5 eV": 22, "2 eV": 19, "3 eV": 16, "5 eV": 15}, "plasmonic_quality_−ε1/ε2_at_633_nm": 0.11, "colour_CIELAB": {"L*": 78, "a*": 2, "b*": 2, "C*": 3}, "sunlight_absorbed_by_an_opaque_piece_percent": 38, "daylight_through_a_10_nm_film_percent": 25, "width_of_hyperbolic_range_eV": 0.0, "absorption_of_a_small_sphere_in_water_um2_per_um3": {"400 to 700 nm": 15, "700 to 1350 nm": 4.9}, "mean_interband_ε2_from_800_to_2500_nm": 33}, "ground_state": {"method": "r²SCAN", "program": "dft", "energy_above_hull_meV_per_atom": 65, "magnetic_order": "none"}, "notes_on_the_results": {"notes": ["The free electrons' plasma energy is 5.82 eV (6.3 across c and 4.9 along c). The plasmon is given for light polarised across c, where the crystal conducts best. That polarisation's ε₁ first rises through zero at 2.20 eV, but with an ε₂ of 15 that is too damped to count as a plasmon. The lowest zero that is sharp, or has little loss, is the plasmon at 18.82 eV.", "Up to 8 eV, the mean ε₂ of the transitions between bands has a local peak of 15 at 5.1 eV. For light polarised across c, the ε₂ of the transitions between bands is already over 1 at 0.3 eV, the lowest energy that is looked at, so no onset is given. A clear window, in which it stays under 1 just above the plasmon, is looked for only where the plasmon lies under 5 eV.", "At 633 nm, by axis, ε is −3.4 + 17i across c and 0.41 + 26i along c. Depending on the polarisation, it reflects 55% across c and 57% along c, a contrast of 2 points.", "The absorption of a small sphere of it in water has no strong, clear peak between 0.5 and 5 eV, but rises to 35 μm² per μm³ by 5 eV. The sphere's plasmon needs ε₁ near −3.5 and a small ε₂.", "From 3.73 eV to 4.57 eV, ε₁ is negative for one polarisation and positive for another, and that is the widest of several such stretches. But to count as hyperbolic it has to be larger in size than ε₂ in both, and no such range is 0.05 eV wide. Within that stretch it comes nearest at 3.96 eV, where ε is −2.6 + 15i across c and 2.6 + 8.2i along c."]}, "run_times": {"this_property": ["r²SCAN single point with independent-particle optics (4 atoms, 968 k-points, 484-point k-mesh for the optics, 60 bands, k·p interpolation between the k-points): 36 s on 4 vCPUs (AMD EPYC)."]}}